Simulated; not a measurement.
{"material": "amorphous As₁₇Se₅₈Te₁₃S₁₂", "nominal_atomic_percent": {"As": 17.0, "S": 12.0, "Se": 58.0, "Te": 13.0}, "how_its_cells_were_made": "A learned potential (a NEP) cooled 6 melts of about 100 atoms (starting temperature 1200 K) at 0.7 K/ps, under 0.3 GPa, and another, PET-MAD, annealed them. VASP, in r²SCAN+rVV10 without spin, then relaxed each glass's atoms and volume at 0 K. The melts were cooled under a load, which was chosen to bring six trial glasses near their measured densities. So fast a quench leaves more disorder than a real glass has, and the composition may really crystallise or unmix.", "cell": "Number 2 of 6. One cell's values scatter about the glass's.", "atoms_in_the_cell": {"As": 18, "S": 12, "Se": 59, "Te": 13}, "structure": {"method": "A learned potential's quench, last relaxed in r²SCAN+rVV10 by our DFT code.", "cubic_cell_side_angstrom": 14.506, "positions_angstrom": {"As": [[2.54, 5.08, 0.61], [12.79, 14.44, 3.09], [6.69, 9.09, 13.79], [4.03, 12.81, 6.0], [11.56, 11.53, 3.57], [0.24, 12.66, 0.11], [1.58, 12.75, 9.57], [7.43, 6.46, 4.56], [10.26, 5.67, 3.38], [11.67, 2.84, 4.83], [8.09, 0.73, 13.47], [10.46, 10.06, 6.48], [2.31, 0.06, 13.18], [7.22, 1.54, 8.27], [8.51, 6.34, 12.17], [2.96, 7.92, 5.28], [5.69, 6.2, 14.47], [14.06, 9.62, 7.17]], "S": [[11.63, 9.64, 2.24], [2.68, 10.96, 8.68], [5.76, 0.96, 1.65], [2.13, 12.31, 13.42], [8.22, 4.67, 3.34], [3.43, 8.65, 0.3], [9.2, 7.68, 3.83], [8.62, 12.19, 4.66], [11.16, 13.21, 2.07], [5.35, 12.71, 4.2], [3.28, 14.3, 9.25], [10.24, 1.06, 13.61]], "Se": [[4.86, 4.1, 0.78], [12.1, 2.95, 8.96], [8.64, 8.82, 7.61], [12.78, 13.77, 9.14], [5.92, 11.28, 13.26], [1.49, 3.66, 2.22], [11.83, 0.49, 5.27], [5.47, 13.44, 0.73], [5.39, 1.76, 11.63], [5.12, 5.81, 12.12], [4.9, 8.05, 11.42], [7.62, 10.05, 1.35], [13.81, 12.36, 3.89], [8.16, 1.53, 6.03], [1.58, 9.57, 0.98], [9.42, 12.23, 6.72], [1.1, 2.36, 7.88], [9.79, 7.13, 8.73], [1.62, 9.3, 9.68], [8.59, 11.79, 10.06], [2.03, 1.46, 9.95], [11.98, 10.42, 8.25], [13.14, 11.4, 11.61], [13.17, 1.29, 10.26], [1.42, 13.54, 2.08], [1.58, 4.61, 7.94], [8.09, 5.79, 0.01], [3.57, 9.83, 3.97], [11.1, 2.81, 2.49], [2.83, 0.62, 1.0], [12.47, 3.27, 13.44], [9.33, 11.96, 12.32], [11.03, 6.18, 12.11], [14.44, 0.29, 13.5], [7.92, 1.23, 1.39], [11.76, 8.23, 11.32], [4.79, 8.36, 6.75], [8.41, 8.73, 12.12], [10.09, 2.97, 10.18], [5.88, 7.5, 2.99], [6.61, 13.01, 10.02], [3.86, 4.84, 7.07], [2.24, 11.34, 5.17], [10.73, 10.04, 0.28], [13.67, 9.33, 4.85], [0.16, 13.48, 7.74], [3.97, 6.34, 3.7], [13.83, 7.26, 7.78], [14.45, 6.5, 14.39], [0.27, 7.82, 1.88], [7.13, 3.86, 8.89], [2.92, 0.17, 5.01], [14.08, 2.96, 4.91], [9.19, 0.91, 9.6], [4.12, 1.87, 6.15], [11.02, 6.27, 1.15], [6.73, 11.05, 4.66], [4.37, 6.71, 8.42], [7.17, 2.86, 12.67]], "Te": [[0.19, 5.28, 3.99], [4.76, 3.34, 9.64], [11.39, 13.4, 12.42], [7.95, 12.61, 1.2], [2.61, 8.93, 12.21], [6.17, 2.71, 4.91], [12.34, 6.77, 5.78], [12.88, 9.56, 13.3], [2.17, 3.49, 13.0], [14.28, 4.38, 12.02], [12.96, 4.55, 1.22], [10.33, 5.21, 7.1], [4.81, 11.34, 10.98]]}}, "density": {"method": "The volume that VASP's r²SCAN+rVV10 gave after the learned potential's quench.", "known_error": "It was about 4% under the measured density in 32 chalcogenide glasses and films.", "g_per_cm3": 4.38}, "thermal_conductivity": {"method": "Calculated by the harmonic theory of Allen and Feldman, in r²SCAN+rVV10 without spin, by our plane-wave PAW DFT code. That relaxed the cell's atoms again at its volume, to 0.003 eV/Å, and found its force constants by perturbation theory, at 300 eV and Γ. They were interpolated to 4×4×4 wavevectors. The long-ranged forces of the Born charges are left out in this cell, where the filled and empty levels at that k-point, which may be a defect's, lie within 0.5 eV, and the levels there are smeared by 0.05 eV. A mode's diffusivity sums its couplings to the others by the heat flux, and we gave that sum's delta function a Gaussian's standard deviation of 0.35 meV, which is four spacings of the lower half of the modes. The modes have Bose–Einstein statistics, and the structure is frozen at every temperature. Anharmonicity, the long free paths of sound waves, any electrons' heat and a film's interfaces are left out.", "known_error": "It usually reads low, and it failed its check on changes. For about 35 chalcogenide glasses and films at room temperature, it gave a median of about 0.75 of the measured value, and 0.6 to 1.15 for eight in ten. Most bulk selenides read about 0.7, as did Ge₂Sb₂Te₅, the best-measured film, while one laboratory's films and two Te-rich glasses mostly read high. It followed the changes among bulk Ge–Ga–Se glasses, but among like tellurides it did worse than assuming none. Other temperatures are unchecked, and many such glasses soften or crystallise below 600 K.", "at_300_k_w_per_m_k": 0.128, "along_x_y_and_z_at_300_k_w_per_m_k": [0.151, 0.132, 0.102], "by_temperature_w_per_m_k": {"100 K": 0.12, "150 K": 0.125, "200 K": 0.127, "250 K": 0.128, "300 K": 0.128, "400 K": 0.129, "500 K": 0.129, "600 K": 0.129}}, "run_times": ["r²SCAN+rVV10 relaxation, perturbation theory and Allen–Feldman sums in our DFT code (102 atoms): 901 s on 16 vCPUs (AMD EPYC)."]}